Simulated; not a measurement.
{"formula": "CaRuO3", "space_group": "Pnma", "property": "plasma frequency and Fermi velocity", "method": {"name": "r²SCAN", "program": "The DFT code and BoltzTraP2 26.3.1", "known_error": "In our tests on 28 metals, its plasma frequencies missed the measured ones by 13% in the median and were mostly too high, most of all in the magnets Fe and FeSn, at 1.7 and 2.6 times the measured."}, "notes": ["BoltzTraP2 interpolated the bands from 1053 irreducible k-points. The sums over the Fermi surface are at 300 K, without spin–orbit coupling. The plasma frequency is Drude's, unscreened. All electrons are taken to have one mean free path λ, which isn't calculated. Correlations that make electrons heavier are left out.", "These are the figures of the magnetic order that is given, and can change much with that order.", "The remaining notes are on the crystal's structure and ground state.", "Without a U, r²SCAN can turn an insulating oxide or halide with moments into a metal.", "r²SCAN can give a metal moments that are too large, or that the real one lacks, and can choose the wrong order."], "caution": "The crystal's structure or ground state is in some doubt; see the notes after the results.", "values": {"plasma_frequency_eV": 2.42, "rms_fermi_velocity_1e5_m_per_s": 2.59, "resistivity_times_mean_free_path_1e-16_ohm_m2": 25.0, "lowest_plasma_frequency_eV": 2.29, "highest_plasma_frequency_eV": 2.57, "resistivity_times_mean_free_path_along_best_axis_1e-16_ohm_m2": 23.0, "resistivity_times_mean_free_path_along_worst_axis_1e-16_ohm_m2": 26.5, "spin_polarisation_of_current_percent": -100}, "structure": {"cell": {"a": 5.548, "b": 7.655, "c": 5.338}, "sites": [["Ca", "4c", 0.0599, 0.25, 0.4836], ["Ru", "4a", 0, 0, 0], ["O", "4c", 0.4735, 0.25, 0.5963], ["O", "8d", 0.2024, 0.5482, 0.6976]], "relaxed_in": "r²SCAN", "starting_structure": "a measured one from the Crystallography Open Database"}, "ground_state": {"method": "r²SCAN", "program": "dft", "energy_above_hull_meV_per_atom": 0, "magnetic_order": "ferromagnetic"}, "notes_on_the_results": {"notes": ["The plasma frequency is 2.57 eV along a, 2.38 along b and 2.29 along c, with a root mean square of 2.42.", "The resistivity times λ is 23.0 × 10⁻¹⁶ Ω m² along a, 25.7 along b and 26.5 along c, with a harmonic mean of 25.0.", "The mean plasma frequency is 0.00 eV for the majority spin and 2.42 eV for the minority spin, which add in squares. In these sums the two spins have 0.00 and 0.38 states per eV and atom. With one relaxation time, the current's spin polarisation is 100%, in favour of the minority spin.", "The remaining notes are on the crystal's structure and ground state.", "The ground state leaves out spin–orbit coupling, which is strong on Ru, and can change or remove the moments, and with them the order and any gap."]}, "run_times": {"this_property": ["r²SCAN single point with band energies, 9 runs (20 atoms, 448 k-points, spin-polarised): from 42 s (bands at 72 k-points) to 3.0 min (bands at 351 k-points) on 16 vCPUs (AMD EPYC), summing to 12 min.", "BoltzTraP2, band interpolation and Boltzmann transport, 4 runs (20 atoms, 13 bands): from 3 s (72 irreducible k-points) to 11 s (1,053 irreducible k-points) on 4 vCPUs (AMD EPYC), summing to 23 s.", "Together these used 3.1 vCPU-hours."]}}